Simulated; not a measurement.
{"formula": "Hf2PSe2", "space_group": "R-3m", "property": "one free layer's structure and bands, and the energy to peel it off the crystal", "method": {"name": "r²SCAN+rVV10", "program": "dft", "known_error": "In our tests its exfoliation energies lay within the wide scatter of measurements for three crystals and 35% under the one measurement for a fourth, and of gapless layers only graphene has been compared, whose work function it put 0.3 eV too low."}, "notes": ["The layer's values leave out spin–orbit coupling.", "The shortest contact between the crystal's layers is Se–Se.", "The layer was relaxed with about 14 Å of vacuum between its images, keeping its symmetry, and wasn't tested for distortions or unstable vibrations. Its cell is converged to about 0.3% by its stress, with any steps made between relaxations in fixed cells.", "The space group and the ground state are the bulk crystal's, as are the sizes of the errors in the later notes, though their warnings about the method hold for the layer too."], "structure": {"free_layer": {"layer_group_in_its_standard_setting": "p-3m1", "cell": {"a": 3.698, "b": 3.698, "gamma": 120.0}, "columns": ["element", "x", "y", "height_Å"], "atoms": [["Hf", 0.6667, 0.3333, -1.504], ["Hf", 0.3333, 0.6667, 1.504], ["P", 0.0, 0.0, 0.0], ["Se", 0.3333, 0.6667, -3.095], ["Se", 0.6667, 0.3333, 3.095]], "relaxed_in": "r²SCAN+rVV10"}, "bulk_crystal": {"cell": {"a": 3.698, "c": 27.725}, "sites": [["Hf", "6c", 0, 0, 0.3875], ["P", "3a", 0, 0, 0], ["Se", "6c", 0, 0, 0.2217]], "relaxed_in": "r²SCAN+rVV10", "starting_structure": "a calculated one from the Alexandria database"}}, "values": {"exfoliation_energy_meV_per_Å2": 22.0, "exfoliation_energy_meV_per_atom": 52, "layer_band_gap_eV": 0.0, "layer_states_at_fermi_level_per_eV_per_atom": 0.24, "layer_work_function_eV": 5.25, "layer_magnetic_order": "none", "layer_thickness_between_outermost_nuclei_Å": 6.19, "layer_strain_when_freed_percent": 0.0, "layer_spacing_in_the_crystal_Å": 9.24, "shortest_contact_between_layers_Å": 3.73}, "ground_state": {"method": "r²SCAN+rVV10", "program": "dft", "energy_above_hull_meV_per_atom": 14, "magnetic_order": "none"}, "run_times": {"this_property": ["r²SCAN+rVV10 single point, 8 runs (5 atoms): from 10 s (225 k-points, cell with vacuum) to 48 s (1,800 k-points) on 4 vCPUs (AMD EPYC), summing to 3.2 min.", "r²SCAN+rVV10 single point (5 atoms, 1,800 k-points): 28 s on 16 vCPUs (AMD EPYC).", "r²SCAN+rVV10 relaxation in a fixed cell, 2 runs (5 atoms, 225 k-points, cell with vacuum): 6 s (3 steps) and 8 s (4 steps) on 16 vCPUs (AMD EPYC).", "r²SCAN+rVV10 single point with band energies (5 atoms, 225 k-points, bands at 115 k-points, cell with vacuum): 8 s on 16 vCPUs (AMD EPYC).", "Together these used 26 vCPU-minutes."]}}